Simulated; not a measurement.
{"formula": "Mg6PdSb2", "space_group": "P-62m", "property": "plasma frequency and Fermi velocity", "method": {"name": "r²SCAN", "program": "The DFT code and BoltzTraP2 26.3.1", "known_error": "In our tests on 28 metals, its plasma frequencies missed the measured ones by 13% in the median and were mostly too high, most of all in the magnets Fe and FeSn, at 1.7 and 2.6 times the measured."}, "notes": ["BoltzTraP2 interpolated the bands from 252 irreducible k-points. The sums over the Fermi surface are at 300 K, without spin–orbit coupling. The plasma frequency is Drude's, unscreened. All electrons are taken to have one mean free path λ, which isn't calculated. Correlations that make electrons heavier are left out."], "values": {"plasma_frequency_eV": 3.81, "rms_fermi_velocity_1e5_m_per_s": 5.04, "resistivity_times_mean_free_path_1e-16_ohm_m2": 18.6, "lowest_plasma_frequency_eV": 3.57, "highest_plasma_frequency_eV": 3.93, "resistivity_times_mean_free_path_along_best_axis_1e-16_ohm_m2": 17.8, "resistivity_times_mean_free_path_along_worst_axis_1e-16_ohm_m2": 20.3}, "structure": {"cell": {"a": 7.417, "c": 4.144}, "sites": [["Mg", "3f", 0.3768, 0, 0], ["Mg", "3g", 0.7618, 0, 0.5], ["Pd", "1a", 0, 0, 0], ["Sb", "2d", "1/3", "2/3", 0.5]], "relaxed_in": "r²SCAN", "starting_structure": "a calculated one from the Alexandria database"}, "ground_state": {"method": "r²SCAN", "program": "dft", "energy_above_hull_meV_per_atom": 44, "magnetic_order": "none"}, "notes_on_the_results": {"notes": ["The plasma frequency is 3.93 eV in the ab plane and 3.57 along c, with a root mean square of 3.81. On their own k-mesh, these sums have 0.48 states per eV and atom at the Fermi level.", "The resistivity times λ is 17.8 × 10⁻¹⁶ Ω m² in the ab plane and 20.3 along c, with a harmonic mean of 18.6."]}, "run_times": {"this_property": ["r²SCAN single point with band energies (9 atoms, 270 k-points, bands at 48 k-points): 23 s on 4 vCPUs (AMD EPYC).", "r²SCAN single point with band energies, 4 runs (9 atoms, 270 k-points): from 11 s (bands at 108 k-points) to 20 s (bands at 320 k-points) on 16 vCPUs (AMD EPYC), summing to 66 s.", "BoltzTraP2, band interpolation and Boltzmann transport, 3 runs (9 atoms, 6 bands): from 7 s (48 irreducible k-points) to 8 s (252 irreducible k-points) on 4 vCPUs (Intel Xeon), summing to 23 s.", "Together these used 21 vCPU-minutes."]}}